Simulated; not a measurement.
{"formula": "HfRu5Al4", "space_group": "P4/mmm", "property": "Bader charges", "method": {"name": "r²SCAN, with Bader's analysis of the density", "program": "our DFT code", "known_error": "In our tests on over 100 crystals, our DFT code's and VASP's mean charges of an element differed by 0.01 e in the median, and by about 0.3 e at most, in perchlorates, where our DFT code's match a calculation with all the electrons."}, "notes": ["Sites are numbered by element in the order of the structure's list, and are given only where an element's atoms differ by 0.05 e or more.", "A Bader charge is not an oxidation state: in a salt it's usually smaller, and in an alloy it also counts how the atoms share the space.", "Our own script averages the atoms' charges, and gives any maximum of the density on a bond between two like atoms of a non-metal or metalloid to those atoms.", "Electrons between the atoms, as in an electride, count as an atom's unless the density has a maximum there.", "The values leave out spin–orbit coupling."], "structure": {"cell": {"a": 3.058, "c": 15.002}, "sites": [["Hf", "1a", 0, 0, 0], ["Ru", "1d", 0.5, 0.5, 0.5], ["Ru", "2h", 0.5, 0.5, 0.1098], ["Ru", "2h", 0.5, 0.5, 0.3049], ["Al", "2g", 0, 0, 0.2084], ["Al", "2g", 0, 0, 0.4025]], "relaxed_in": "r²SCAN", "starting_structure": "a calculated one from the Alexandria database"}, "values": {"mean_charges_e": {"Hf": 1.56, "Ru": -1.9, "Al": 1.98}, "charges_of_unlike_sites_e": {"Ru1": -2.0, "Ru2": -1.69, "Ru3": -2.05}, "mean_basin_volumes_Å3": {"Hf": 11.9, "Ru": 21.4, "Al": 5.4}}, "ground_state": {"method": "r²SCAN", "program": "our DFT code", "energy_above_hull_meV_per_atom": 31, "magnetic_order": "none"}, "run_times": {"this_property": ["Our DFT code, r²SCAN single point with Bader charges (10 atoms, 676 k-points): 26 s on 4 vCPUs (AMD EPYC)."]}}